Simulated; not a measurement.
{"formula": "Ba5P2O2", "space_group": "Ima2", "property": "spin–orbit splittings at the band edges", "method": {"name": "r²SCAN with spin–orbit coupling", "program": "dft", "known_error": "In our tests on 11 semiconductors with no atom heavier than tellurium, r²SCAN's split-off energies were typically 5% under the measured ones (in Carrier and Wei, arXiv:cond-mat/0403409), while its gaps are usually too narrow, and its spin splittings have had only one test against measurement (Sakano et al., arXiv:1205.3005)."}, "notes": ["The bands, and so the gap, were made self-consistent with spin–orbit coupling, with no atom moved.", "Coordinates of k are in the reciprocal axes of the conventional cell.", "The remaining notes are on the crystal's structure and ground state.", "The gap in r²SCAN+rVV10 is typically 20 to 30% too narrow, by our tests."], "structure": {"cell": {"a": 20.496, "b": 7.504, "c": 7.192}, "sites": [["Ba", "4b", 0.25, 0.1206, 0], ["Ba", "8c", 0.0138, 0.2443, 0.1445], ["Ba", "8c", 0.1409, 0.5624, 0.9267], ["P", "8c", 0.1085, 0.5199, 0.3866], ["O", "4a", 0, 0, 0.4008], ["O", "4b", 0.25, 0.0676, 0.3553]], "relaxed_in": "r²SCAN+rVV10", "starting_structure": "a calculated one from the Alexandria database"}, "values": {"r²SCAN_gap_without_the_coupling_eV": 1.49, "r²SCAN_gap_with_the_coupling_eV": 1.48, "valence_top_at": "near k = (0, 0.23, 0.15)", "conduction_bottom_at": "Γ", "valence_spin_splitting_meV": 3, "conduction_spin_splitting_meV": 0, "conduction_spin_splitting_coefficient_α_eV_Å": "under 0.05"}, "ground_state": {"method": "r²SCAN+rVV10", "program": "dft", "energy_above_hull_meV_per_atom": 20, "magnetic_order": "none"}, "notes_on_the_results": {"notes": ["Without the coupling, neither edge is a threefold level that lies clear of the other bands, so no split-off energy is given.", "Spins at the valence edge: the band's two branches lie 3.3 meV apart. The edge is a valley away from the k-points at which time reversal makes them meet, so it has no linear coefficient. Of such points the band comes nearest to the edge at the zone-boundary point k = (1, 0, 0), 47 meV lower, near which its branches part by 2αk, with α of 0.24 eV Å along [0 1 0] and next to nothing across it.", "Spins at the conduction edge: the band's two branches lie within 1 meV of each other. Near Γ they have no splitting that is linear in k, or one with a coefficient under 0.05 eV Å. The fit gives about 0.041, which is too small to be resolved here."]}, "run_times": {"this_property": ["r²SCAN single point, 2 runs (18 atoms): 23 s (24 k-points) and 48 s (72 k-points) on 4 vCPUs (AMD EPYC).", "r²SCAN single point with band energies, 3 runs (18 atoms, 24 k-points): from 12 s (bands at 27 k-points) to 18 s (bands at 46 k-points) on 16 vCPUs (AMD EPYC), summing to 43 s.", "r²SCAN+SOC single point with band energies (18 atoms, 24 k-points, with a search for the band edges over many further k-points): 89 s on 16 vCPUs (AMD EPYC).", "Together these used 40 vCPU-minutes."]}}